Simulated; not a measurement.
{"formula": "Na7Al2Sb5", "space_group": "P2_1/m", "property": "electric field gradients and quadrupole couplings", "method": {"name": "r²SCAN+rVV10", "program": "dft", "known_error": "In our tests on 74 crystals, 83 quadrupole couplings of various elements lay typically 10% from the measured ones, and within 25% four times in five, though small ones can be far off."}, "notes": ["The gradients are for atoms at rest. Vzz is the tensor's principal value of largest size. A coupling is the size of eQVzz/h, for the isotope's tabulated quadrupole moment Q (Stone, IAEA, INDC(NDS)-0833, 2021). A site's number counts its element's sites in the structure's order.", "Spin–orbit coupling is left out, which can move the gradients at and beside Sb. In our tests it moved some heavy elements' by next to nothing, and Bi's in Bi₂Se₃ by over half.", "The remaining notes are on the crystal's structure and ground state.", "Without spin–orbit coupling, a narrow gap in r²SCAN+rVV10 of a compound of Sb, Te, Hg or Tl can be too wide as well as too narrow."], "values": {"sites": {"Na1": {"Vzz_1e21_V_per_m2": 0.46, "asymmetry": 0.19, "isotope": "23Na", "quadrupole_coupling_size_MHz": 1.17, "highest_NQR_line_MHz": 0.588}, "Na2": {"Vzz_1e21_V_per_m2": 0.38, "asymmetry": 0.08, "isotope": "23Na", "quadrupole_coupling_size_MHz": 0.944, "highest_NQR_line_MHz": 0.473}, "Na3": {"Vzz_1e21_V_per_m2": 0.42, "asymmetry": 0.17, "isotope": "23Na", "quadrupole_coupling_size_MHz": 1.05, "highest_NQR_line_MHz": 0.529}, "Na4": {"Vzz_1e21_V_per_m2": -0.87, "asymmetry": 0.04, "isotope": "23Na", "quadrupole_coupling_size_MHz": 2.2, "highest_NQR_line_MHz": 1.1}, "Na5": {"Vzz_1e21_V_per_m2": -0.46, "asymmetry": 0.23, "isotope": "23Na", "quadrupole_coupling_size_MHz": 1.17, "highest_NQR_line_MHz": 0.589}, "Al": {"Vzz_1e21_V_per_m2": -0.47, "asymmetry": 0.79, "isotope": "27Al", "quadrupole_coupling_size_MHz": 1.67, "highest_NQR_line_MHz": 0.457}, "Sb1": {"Vzz_1e21_V_per_m2": -12.2, "asymmetry": 0.24, "Vzz_axis": "at 88° to its shortest bond (to Al)", "isotope": "121Sb", "quadrupole_coupling_size_MHz": 160, "highest_NQR_line_MHz": 47.4}, "Sb2": {"Vzz_1e21_V_per_m2": 39.0, "asymmetry": 0.6, "Vzz_axis": "towards a neighbouring Sb", "isotope": "121Sb", "quadrupole_coupling_size_MHz": 513, "highest_NQR_line_MHz": 145}, "Sb3": {"Vzz_1e21_V_per_m2": -14.0, "asymmetry": 0.12, "Vzz_axis": "at 88° to its shortest bond (to Al)", "isotope": "121Sb", "quadrupole_coupling_size_MHz": 184, "highest_NQR_line_MHz": 54.9}}}, "structure": {"cell": {"a": 7.67, "b": 13.512, "c": 8.141, "beta": 118.08}, "sites": [["Na", "2e", 0.0609, 0.25, 0.2617], ["Na", "2e", 0.2702, 0.25, 0.8582], ["Na", "2e", 0.5995, 0.25, 0.4061], ["Na", "4f", 0.3081, 0.5763, 0.8826], ["Na", "4f", 0.3906, 0.0747, 0.5842], ["Al", "4f", 0.0877, 0.589, 0.1603], ["Sb", "2e", 0.6952, 0.25, 0.8396], ["Sb", "4f", 0.0294, 0.6023, 0.4634], ["Sb", "4f", 0.2776, 0.0796, 0.1517]], "relaxed_in": "r²SCAN+rVV10", "starting_structure": "a calculated one from the Materials Project"}, "ground_state": {"method": "r²SCAN+rVV10", "program": "dft", "energy_above_hull_meV_per_atom": 0, "magnetic_order": "none"}, "notes_on_the_results": {"notes": ["By Löwdin's projections, Sb1's p orbital along the axis of Vzz holds 1.61 electrons, and the two across it 1.32 each on average; Sb2's p orbital along the axis of Vzz holds 1.01 electrons, and the two across it 1.51 each on average; Sb3's p orbital along the axis of Vzz holds 1.61 electrons, and the two across it 1.33 each on average. These counts move charge from anions to cations, so they compare only between sites with like neighbours, and to about 0.03 electron. In our tests such counts followed large changes of a gradient, but not always those of about 10%."]}, "run_times": {"this_property": ["r²SCAN+rVV10 single point with electric field gradients (28 atoms, 60 k-points): 20 s on 16 vCPUs (AMD EPYC).", "r²SCAN+rVV10 single point (28 atoms, 60 k-points): 36 s on 16 vCPUs (AMD EPYC).", "Together these used 15 vCPU-minutes."]}}